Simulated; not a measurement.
{"formula": "Pr2O2S", "space_group": "P-3m1", "property": "band gap under pressure", "method": {"name": "r²SCAN, from cells of slightly less and more volume with the shape and atoms relaxed, at 0 K", "program": "our DFT code", "known_error": "In our tests of r²SCAN on nine mostly stiff crystals without moments, the gap's dE/d ln V was on average 1.0 eV from the measured one and its dE/dP 7 meV per GPa, though a soft crystal's error per GPa can be many times that; none of those tests used our PAW files with 4f in the core."}, "notes": ["With 4f held in the core, the band edges are those of the other electrons, and the real crystal may have a 4f level between them.", "The remaining notes are on the crystal's structure and ground state.", "Pr is calculated as trivalent, with its 4f electrons held in the core, so their moment and levels are left out. Its PAW file is pslibrary's, regenerated with an added f projector that was set by agreement with VASP.", "Pr's filled 4f level can really lie above the anions' bands, and narrow the gap greatly.", "The gap in r²SCAN is usually too narrow, unless a real 4f level lies inside it."], "structure": {"cell": {"a": 4.014, "c": 6.896}, "sites": [["Pr", "2d", "1/3", "2/3", 0.2803], ["O", "2d", "1/3", "2/3", 0.629], ["S", "1a", 0, 0, 0]], "relaxed_in": "r²SCAN", "starting_structure": "a calculated one from the Materials Project"}, "values": {"gap_slope_with_pressure_meV_per_GPa": 20.0, "gap_slope_with_log_volume_eV": -2.23, "least_direct_gap_slope_with_log_volume_eV": -3.54, "hydrostatic_bulk_modulus_GPa": 112}, "ground_state": {"method": "r²SCAN", "program": "our DFT code", "energy_above_hull_meV_per_atom": 0, "band_gap_eV": 3.2, "magnetic_order_without_4f_moments": "none"}, "notes_on_the_results": {"notes": ["With 2% less and more volume (steps of 0.02 in ln V), and the shape and atoms relaxed, the pressure changes by +2.33 and −2.13 GPa, which is a bulk modulus of 112 GPa. Each 1% of volume changes a by 0.32% and c by 0.37%.", "The r²SCAN gap changes by +42 meV when squeezed and by −47 meV when stretched, so dE/d ln V is −2.23 eV and dE/dP is 20.0 meV per GPa.", "The least direct gap changes by +67 meV when squeezed and by −74 meV when stretched, so its dE/d ln V is −3.54 eV and its dE/dP is 31.7 meV per GPa."]}, "run_times": {"this_property": ["Our DFT code, r²SCAN relaxation in a fixed cell, 5 runs (5 atoms, 450 k-points): from 9 s to 14 s (both of those: 3 steps) on 4 vCPUs (AMD EPYC), summing to 58 s.", "Our DFT code, r²SCAN single point with band energies, 3 runs (5 atoms, 144 k-points, bands at 52 k-points): 5 to 6 s each on 4 vCPUs (AMD EPYC), summing to 17 s.", "Together these used 5.0 vCPU-minutes."]}}